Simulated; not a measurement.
{"formula": "Ba2Pt6SiP", "space_group": "R-3m", "property": "optical response and colour of a metal", "method": {"name": "r²SCAN", "program": "dft", "known_error": "In our tests on 21 metals, its reflectance near 633 nm missed the measured one by 4 percentage points in the median, but by 19 to 28 in copper, TiN and AuAl₂, and in an earlier test by 38 in VN."}, "notes": ["The spectrum is that of independent particles, without local fields or spin–orbit coupling. The free electrons' damping isn't calculated, but taken as 0.1 eV. The transitions between bands are smeared by 0.1 eV, and their lifetimes, which would smooth peaks and dips, are left out.", "A reflectance is a flat surface's at normal incidence, and the colour is that of its mirror reflection in daylight. They and ε are means over polarisations. The film is free-standing and has that mean ε, and the sunlight is AM1.5G. The sphere is far smaller than the wavelength, and a value for a range is a mean over photon energy.", "The lowest plasmon is taken as the first energy at which ε₁ rises through zero with an ε₂ under 2, or under 5 if that zero is sharp. The strongest peak of energy loss can lie far higher. Over 8 eV ε₁ often grazes zero, so the plasmon can be many eV wide, and another zero could have counted. Its energy hasn't been tested against measurement."], "structure": {"cell": {"a": 6.562, "c": 16.505}, "sites": [["Ba", "6c", 0, 0, 0.2901], ["Pt", "18h", 0.1387, 0.8613, 0.1139], ["Si", "3a", 0, 0, 0], ["P", "3b", 0, 0, 0.5]], "relaxed_in": "r²SCAN", "starting_structure": "a calculated one from the Alexandria database"}, "values": {"unscreened_plasma_energy_of_free_electrons_eV": 3.53, "least_unscreened_plasma_energy_over_polarisations_eV": 2.16, "polarisation_of_plasmon_and_onset": "across c", "lowest_plasmon_eV": 11.96, "interband_onset_eV": null, "reflectance_percent": {"450 nm": 48, "550 nm": 49, "633 nm": 46, "650 nm": 46}, "permittivity_at_633_nm": {"ε1": 5.9, "ε2": 16}, "interband_ε2": {"0.5 eV": 55, "0.75 eV": 41, "1 eV": 24, "1.25 eV": 14, "1.5 eV": 13, "2 eV": 16, "3 eV": 13, "5 eV": 5.5}, "colour_CIELAB": {"L*": 75, "a*": 0, "b*": 1, "C*": 1}, "sunlight_absorbed_by_an_opaque_piece_percent": 48, "daylight_through_a_10_nm_film_percent": 28, "width_of_hyperbolic_range_eV": 0.0, "absorption_of_a_small_sphere_in_water_um2_per_um3": {"400 to 700 nm": 16, "700 to 1350 nm": 6.8}, "mean_interband_ε2_from_800_to_2500_nm": 28}, "ground_state": {"method": "r²SCAN", "program": "dft", "energy_above_hull_meV_per_atom": 15, "magnetic_order": "none"}, "notes_on_the_results": {"notes": ["The free electrons' plasma energy is 3.53 eV (4.1 across c and 2.2 along c). The plasmon is given for light polarised across c, where the crystal conducts best. That polarisation's ε₁ first rises through zero at 1.69 eV, but with an ε₂ of 13 that is too damped to count as a plasmon. The lowest zero that is sharp, or has little loss, is the plasmon at 11.96 eV.", "Up to 8 eV, the mean ε₂ of the transitions between bands has local peaks of 54 at 0.5 eV and 17 at 2.1 eV. For light polarised across c, the ε₂ of the transitions between bands is already over 1 at 0.3 eV, the lowest energy that is looked at, so no onset is given. A clear window, in which it stays under 1 just above the plasmon, is looked for only where the plasmon lies under 5 eV.", "The absorption of a small sphere of it in water has no strong, clear peak between 0.5 and 5 eV, but rises to 55 μm² per μm³ by 5 eV. The sphere's plasmon needs ε₁ near −3.5 and a small ε₂.", "From 0.36 eV to 1.69 eV, ε₁ is negative for one polarisation and positive for another, and that is the widest of several such stretches. But to count as hyperbolic it has to be larger in size than ε₂ in both, and no such range is 0.05 eV wide. Within that stretch it comes nearest at 1.12 eV, where ε is −17 + 24i across c and 8.5 + 10i along c."]}, "run_times": {"this_property": ["r²SCAN single point with independent-particle optics (10 atoms, 7×7×7 k-mesh, 169 bands, k·p interpolation between the k-points): 1.8 min on 4 vCPUs (AMD EPYC)."]}}